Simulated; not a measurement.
{"formula": "BaNb2O4", "space_group": "Pbcm", "property": "point defect", "of": {"defect": "interstitial H"}, "method": {"name": "r²SCAN supercell at one k-point, searched from several starting structures in PBEsol, corrected for its size, and set against HSE06's band edges", "program": "VASP 6.6.1, with our DFT code for the band edges and the permittivity, and pydefect 0.10.1 for the correction", "known_error": "Hydrogen's levels were 0.07 eV from measured ones on average in eight semiconductors; formation energies were 0.5 eV off for Schottky and Frenkel pairs, nearly all in halides, and a like calculation of neutral oxygen vacancies was 0.8 eV off."}, "notes": ["Charges from +1 to −1 were calculated, in a supercell of 112 atoms whose images lie 11.8 Å apart. There, at one mean-value k-point, away from Γ, VASP relaxed 13 defect structures with PBEsol, and then, with r²SCAN, the best at each charge that the defect held. A relaxation stops, often at its first step in the second functional, once it is predicted to gain under 4 meV more in the first or 8 meV in the second, and that gain is counted. One that runs out of steps may have up to 50 meV left. The size correction (after Kumagai and Oba) uses a static permittivity of 10.6 to 15.6 by axis.", "Only its likeliest places were calculated, so a lower one may have been missed. Only the nearest neighbours are listed, so longer bonds may be left out."], "values": {"host_band_gap_eV": 1.46, "stable_charges": [0, -1], "transition_levels": [{"charges": "0/-1", "above_valence_band_eV": 0.04, "below_conduction_band_eV": 1.42, "kind": "shallow acceptor"}], "formation_energy_with_fermi_level_at_valence_band_top_eV": {"+1": 1.67, "0": 1.39, "-1": 1.43}, "formation_energy_with_fermi_level_in_mid_gap_eV": 0.7, "growth_for_these_energies": {"favours_the_defect": "most", "chemical_potentials_from_elements_at_0_K_eV": {"H": -0.71}, "in_equilibrium_with": ["H₂ gas at 1000 K and 1 bar"]}}, "structure": {"cell": {"a": 5.12, "b": 13.248, "c": 5.907}, "sites": [["Ba", "4d", 0.2085, 0.0038, 0.25], ["Nb", "4c", 0.3481, 0.25, 0], ["Nb", "4d", 0.1533, 0.748, 0.25], ["O", "4d", 0.4815, 0.6519, 0.25], ["O", "4d", 0.4882, 0.8451, 0.25], ["O", "8e", 0.0127, 0.1513, 0.5045]], "relaxed_in": "r²SCAN", "starting_structure": "a guess, made by putting other elements into another crystal's structure, and relaxing or resizing it with learned potentials"}, "ground_state": {"method": "r²SCAN", "program": "our DFT code", "energy_above_hull_meV_per_atom": 44, "magnetic_order": "none"}, "notes_on_the_results": {"notes": ["Aligned by the mean electrostatic potential, HSE06's valence-band top lies 0.26 eV below r²SCAN's, and its conduction-band bottom 0.31 eV above r²SCAN's, whose gap is 0.89 eV with the supercell's settings. Unless it is said below, a deep level stays put while those edges move, so its depth changes by that edge's shift.", "The level (0/−1) is shallow: no deeper state of its hole was found by a search that began in PBEsol, and a hydrogen-like model with a calculated band mass of 0.53 free-electron masses binds it by roughly 0.041 eV. No positive state was found to be stable in the gap (though the crossing (+1/−1) lies only 0.12 eV inside the valence band).", "At a charge of −1, it has 4 Ba at 2.43 to 2.84 Å and 6 O at 2.43 to 2.95 Å.", "At a charge of +1 it or the atoms near it can rearrange, but the best such structure that was found misses being stable by 0.28 eV where it comes nearest: it has 3 Nb at 1.77 Å and 1 O at 2.15 Å.", "H₂ is taken as no richer than at 1000 K and 1 bar, and all else is at 0 K. Steam and hydrogen's other gaseous compounds are counted only as solids at 0 K, so in a crystal that hydrogen reduces easily the true formation energy is higher. With the Fermi level less than 0.03 eV below the conduction-band bottom its energy is below zero, so it would form until it had pushed the Fermi level back.", "The remaining notes are on the crystal's structure and ground state.", "At its size, the gap in r²SCAN is typically 20 to 40% too narrow, by our tests, and can be under half the real one."]}, "run_times": {"this_property": ["Our DFT code, r²SCAN single point (28 atoms, 24 k-points): 14 s on 4 vCPUs (Intel Xeon).", "Our DFT code, HSE06 single point with band energies (28 atoms, 36 k-points, bands at 1 k-point): 2.5 min on 32 vCPUs (Intel Xeon).", "Our DFT code, HSE06 single point (28 atoms, 36 k-points): 2.1 min on 32 vCPUs (Intel Xeon).", "Our DFT code, r²SCAN single point with band energies (28 atoms, 64 k-points, bands at 4 k-points): 37 s on 4 vCPUs (Intel Xeon).", "Our DFT code, r²SCAN DFPT Γ-point phonons, permittivity and Born charges with their ground state (28 atoms, 60 k-points, further k-points of its own for the field's response): 2.8 min on 16 vCPUs (AMD EPYC).", "pydefect, finite-size charge corrections, 13 runs: 2 to 3 s each on 4 vCPUs, summing to 33 s.", "Its runs, timed or not, include those on the perfect crystal, and any on an element, but not those behind its hull of competing phases."]}}